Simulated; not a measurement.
{"material": "amorphous SiO₂/largely crystalline HfO₂ with an oxide layer of 50% Bi and 50% Ca", "family": "dipole layers between amorphous silica and largely crystalline hafnia", "design": {"dopant": "Ca", "codopant": "Bi", "share": 50}, "added_cations_1e14_per_cm2": {"Bi": 3.63, "Ca": 3.63}, "method": "Learned potentials made this structure. NEP89 quenched the two films, and PET-MAD relaxed them, and then, with every mass set to 25 u, melted the middle of the stack at 5000 K, held it at 3200 K for 4.5 ps, cooled it to 1400 K in 9 ps and then to 100 K, and relaxed it. r²SCAN at 500 eV (PAW, Γ point, dipole correction) then relaxed it for up to 12 steps, towards 0.12 eV/Å. Atoms tagged 0 stayed where the potentials put them, and those tagged 2 moved as one body. The undoped stacks' and crystalline oxides' values were calculated beforehand in the DFT code, with the same PAW files. A threshold shift is the vacuum step of a blank, which is the same stack with a layer of HfO₂, less this stack's.", "check_against_measurements": "This method missed its check: for six elements, differences between mean shifts were 0.32 V off, where 0.25 was allowed and predicting no change gives 0.44. That supports a large change's direction, and not its size. The other quantities are unchecked. No measured shift was compared for Bi. No measured shift was compared for Ca.", "limits": "There is no silicon channel, gate metal or fixed charge, and the layer was put at the interface by hand. The potentials have no explicit long-range electrostatics. PET-MAD's energies favour large dipoles more than r²SCAN's do, so it probably exaggerates differences between layers. The slab's free faces can set its gap. The melt's height is fixed by an assumed volume for each oxide, which the added thickness mostly repeats.", "note": "This is one small glass. Its step scatters from glass to glass by 0.6 to 1.2 V, depending on the layer, so only the mean of many is a prediction. A state's shares are as the DFT code divides it among the atoms, and another division would give other shares.", "zero_of_the_shifts": "The blank only adds HfO₂ to HfO₂, which should shift nothing, yet its vacuum step lies 0.26 ± 0.05 V from that of the stack with no layer, for an unknown cause. So the zero of these shifts is unsure by about that much, and those from the blank were mostly more negative than the measured ones.", "threshold_shift_of_all_cells_V": {"mean": -0.897, "standard_error": 0.081, "cells": 127, "mean_from_the_stack_with_no_layer": -0.626}, "r2SCAN": {"vacuum_step_hafnia_less_silica_eV": -0.711, "slab_gap_eV": 3.128, "highest_filled_state_shares": {"O": 0.94, "Si": 0.0, "Hf": 0.04, "Ca": 0.01, "Bi": 0.01}, "lowest_empty_state_shares": {"O": 0.47, "Si": 0.02, "Hf": 0.04, "Ca": 0.01, "Bi": 0.47}, "threshold_shift_V": -1.15, "largest_force_left_eV_per_angstrom": 0.073, "dopants": {"Bi": {"effective_coordination_number": 3.63, "oxygen_bond_angstrom": 2.18, "share_of_its_oxygens_on_Si": 0.38, "share_of_its_oxygens_on_Hf": 0.54}, "Ca": {"effective_coordination_number": 4.95, "oxygen_bond_angstrom": 2.311, "share_of_its_oxygens_on_Si": 0.42, "share_of_its_oxygens_on_Hf": 0.58}}, "Si_O_Si_bridges": 43, "oxygens_on_one_Si": 10, "O_O_bonds": 0}, "structure_from_the_learned_potentials": {"cell_angstrom": [10.5, 10.5, 29.0], "elements": "O O O O Si O Si O O O O O Si O O Si Si Si O Si Si O O O Si O Si O O Si O O O Si O O O O O Si Si O O Si O O O O O Si Si O O O O O O Si Si O Si O O O Si Si O O Si O O Si O Hf Hf O O O O O O O O O O O O Hf O O Hf Hf O O O Hf Hf O O Hf O Hf Hf O Hf Hf Hf Hf O O Hf O Hf O O O O O O O O O O Hf O O O O Hf Hf Hf Hf O O O O Hf O Hf O O Hf O O O Ca O Ca Bi O O Bi Bi O O O O Ca Ca O Bi O", "tags": "010011110010000101000110111100010010000011101100100010111111000110101101212112222211122112221222111211121121112222121111211121222112122222212111111111111111111111", "positions_angstrom": [[7.958, 3.794, 7.666], [6.178, 8.588, 10.078], [5.118, 6.359, 5.366], [9.864, 5.05, 6.115], [2.902, 9.724, 9.523], [0.776, 2.839, 9.791], [3.292, 4.632, 11.013], [6.461, 10.148, 12.2], [9.252, 0.925, 7.817], [0.346, 1.408, 5.684], [4.678, 4.063, 11.634], [6.62, 9.999, 7.68], [1.799, 3.466, 8.628], [5.679, 4.941, 7.455], [5.818, 0.955, 5.507], [0.55, 9.809, 15.348], [1.825, 1.175, 6.362], [6.204, 8.623, 11.705], [1.164, 7.209, 6.573], [4.845, 2.131, 6.058], [5.746, 4.946, 5.822], [6.402, 3.676, 9.717], [8.484, 1.03, 13.132], [1.703, 10.051, 6.368], [1.025, 1.366, 10.402], [4.806, 8.089, 12.348], [8.114, 6.286, 11.787], [7.141, 4.969, 11.915], [5.318, 7.782, 7.696], [0.31, 5.913, 7.147], [3.46, 8.271, 6.021], [6.63, 2.32, 11.892], [8.858, 8.914, 8.846], [5.643, 9.071, 8.629], [2.835, 8.902, 10.917], [2.117, 8.838, 8.446], [7.311, 4.863, 5.357], [4.976, 3.59, 5.306], [1.847, 2.175, 7.65], [2.095, 8.552, 6.848], [9.471, 7.487, 9.481], [10.263, 0.73, 14.995], [8.018, 0.614, 10.346], [9.296, 1.217, 6.188], [0.073, 9.267, 16.823], [3.078, 3.967, 9.516], [4.357, 10.012, 8.947], [9.771, 6.56, 8.172], [8.304, 6.592, 10.208], [6.4, 3.652, 8.139], [5.002, 7.804, 6.096], [8.697, 2.614, 5.612], [0.1, 7.846, 10.522], [8.28, 0.032, 5.638], [10.443, 0.211, 10.028], [7.728, 0.699, 15.763], [3.422, 6.267, 10.933], [9.045, 0.009, 9.177], [7.433, 0.92, 11.866], [2.327, 7.634, 13.068], [6.719, 10.214, 6.043], [3.318, 1.574, 5.784], [5.481, 2.404, 7.568], [1.108, 1.31, 12.026], [8.768, 1.409, 14.748], [8.514, 4.124, 6.17], [2.396, 0.712, 9.854], [6.064, 8.851, 5.418], [6.235, 3.78, 11.306], [7.326, 7.645, 12.346], [1.253, 4.799, 7.879], [3.332, 7.616, 11.825], [6.167, 2.351, 21.871], [8.141, 9.16, 19.545], [7.632, 2.349, 23.263], [7.922, 3.049, 17.545], [10.128, 4.171, 20.069], [0.914, 5.852, 21.874], [0.915, 9.356, 21.87], [0.917, 2.355, 21.88], [8.89, 9.365, 21.673], [3.678, 7.605, 23.629], [9.018, 6.239, 15.44], [7.615, 4.077, 19.906], [10.456, 2.464, 18.138], [6.484, 4.097, 23.693], [3.642, 9.366, 21.674], [1.012, 4.14, 18.521], [2.809, 3.372, 17.506], [3.677, 4.103, 23.64], [5.054, 7.6, 22.164], [7.637, 5.848, 23.262], [4.965, 5.618, 18.026], [1.24, 7.604, 23.682], [8.893, 2.352, 21.681], [5.048, 0.602, 22.163], [5.974, 7.494, 17.953], [4.106, 8.277, 17.641], [2.114, 10.147, 15.339], [10.298, 0.604, 22.165], [0.652, 4.35, 16.189], [6.452, 0.678, 17.359], [3.822, 9.406, 19.305], [6.49, 7.599, 23.689], [3.667, 5.683, 19.605], [6.35, 4.079, 18.4], [7.637, 9.353, 23.259], [3.76, 2.305, 19.47], [10.051, 0.658, 20.113], [1.615, 7.144, 16.098], [2.387, 5.852, 23.259], [6.164, 9.351, 21.874], [2.385, 2.353, 23.268], [8.924, 4.103, 23.636], [2.418, 3.88, 19.928], [1.233, 0.602, 23.692], [0.011, 8.739, 14.186], [8.056, 8.469, 17.564], [10.069, 5.666, 18.02], [7.236, 7.354, 19.768], [8.924, 0.601, 23.638], [9.829, 7.733, 19.706], [4.944, 4.035, 20.006], [8.686, 5.881, 19.552], [6.481, 0.602, 23.688], [7.541, 5.62, 17.71], [3.675, 0.604, 23.636], [1.236, 4.106, 23.694], [10.302, 7.604, 22.161], [8.945, 2.326, 19.501], [0.812, 7.558, 17.908], [10.301, 4.101, 22.168], [4.746, 0.654, 20.129], [8.891, 5.854, 21.677], [8.929, 7.606, 23.63], [3.644, 5.849, 21.677], [2.386, 9.356, 23.258], [3.642, 2.356, 21.682], [5.049, 4.098, 22.168], [2.055, 6.027, 18.518], [6.166, 5.847, 21.877], [9.09, 4.467, 16.431], [4.562, 7.518, 20.024], [6.041, 7.526, 15.91], [1.871, 8.822, 19.005], [0.692, 9.252, 11.992], [7.825, 0.678, 18.986], [3.878, 8.641, 15.485], [7.972, 8.164, 15.452], [2.904, 0.769, 18.461], [2.623, 2.961, 14.603], [0.984, 3.056, 13.282], [0.478, 6.593, 14.162], [5.322, 2.314, 17.949], [6.061, 9.479, 18.669], [9.432, 6.106, 12.655], [8.911, 3.017, 14.967], [3.29, 1.389, 16.203], [0.775, 0.305, 18.377], [2.08, 4.304, 12.019], [2.738, 4.717, 15.896], [5.029, 0.053, 16.194]]}, "structure_after_r2SCAN": {"cell_angstrom": [10.5, 10.5, 29.0], "elements": "O O O O Si O Si O O O O O Si O O Si Si Si O Si Si O O O Si O Si O O Si O O O Si O O O O O Si Si O O Si O O O O O Si Si O O O O O O Si Si O Si O O O Si Si O O Si O O Si O Hf Hf O O O O O O O O O O O O Hf O O Hf Hf O O O Hf Hf O O Hf O Hf Hf O Hf Hf Hf Hf O O Hf O Hf O O O O O O O O O O Hf O O O O Hf Hf Hf Hf O O O O Hf O Hf O O Hf O O O Ca O Ca Bi O O Bi Bi O O O O Ca Ca O Bi O", "tags": "010011110010000101000110111100010010000011101100100010111111000110101101212112222211122112221222111211121121112222121111211121222112122222212111111111111111111111", "positions_angstrom": [[7.958, 3.794, 7.666], [6.154, 8.529, 10.053], [5.118, 6.359, 5.366], [9.864, 5.05, 6.115], [2.907, 9.71, 9.521], [0.76, 2.826, 9.772], [3.243, 4.585, 11.002], [6.351, 10.118, 12.11], [9.252, 0.925, 7.817], [0.346, 1.408, 5.684], [4.57, 3.902, 11.635], [6.62, 9.999, 7.68], [1.799, 3.466, 8.628], [5.679, 4.941, 7.455], [5.818, 0.955, 5.507], [0.367, 9.472, 15.121], [1.825, 1.175, 6.362], [6.169, 8.573, 11.671], [1.164, 7.209, 6.573], [4.845, 2.131, 6.058], [5.746, 4.946, 5.822], [6.363, 3.616, 9.712], [8.512, 0.791, 12.904], [1.703, 10.051, 6.368], [0.993, 1.347, 10.373], [4.794, 8.009, 12.33], [7.997, 6.204, 11.656], [6.914, 4.996, 11.848], [5.318, 7.782, 7.696], [0.31, 5.913, 7.147], [3.46, 8.271, 6.021], [6.629, 2.28, 11.892], [8.858, 8.914, 8.846], [5.643, 9.071, 8.629], [2.842, 8.86, 10.897], [2.117, 8.838, 8.446], [7.311, 4.863, 5.357], [4.976, 3.59, 5.306], [1.847, 2.175, 7.65], [2.095, 8.552, 6.848], [9.419, 7.471, 9.475], [10.103, 0.417, 14.885], [7.896, 0.596, 10.218], [9.296, 1.217, 6.188], [-0.098, 8.835, 16.55], [3.082, 3.938, 9.494], [4.357, 10.012, 8.947], [9.771, 6.56, 8.172], [8.192, 6.577, 10.097], [6.4, 3.652, 8.139], [5.002, 7.804, 6.096], [8.697, 2.614, 5.612], [0.02, 7.799, 10.559], [8.28, 0.032, 5.638], [10.375, 0.218, 10.035], [7.528, 0.398, 15.44], [3.465, 6.209, 10.876], [9.008, 0.002, 9.15], [7.364, 0.847, 11.751], [2.329, 7.519, 13.012], [6.719, 10.214, 6.043], [3.318, 1.574, 5.784], [5.481, 2.404, 7.568], [1.109, 1.263, 11.985], [8.653, 1.123, 14.54], [8.514, 4.124, 6.17], [2.352, 0.678, 9.821], [6.064, 8.851, 5.418], [6.134, 3.706, 11.291], [7.328, 7.61, 12.279], [1.253, 4.799, 7.879], [3.328, 7.547, 11.771], [5.871, 1.862, 21.498], [7.918, 8.835, 19.207], [7.336, 1.86, 22.89], [7.837, 2.73, 17.244], [9.842, 3.697, 19.707], [0.618, 5.363, 21.501], [0.618, 8.867, 21.497], [0.62, 1.866, 21.507], [8.594, 8.876, 21.3], [3.382, 7.116, 23.256], [8.918, 6.004, 15.137], [7.324, 3.662, 19.565], [10.323, 1.917, 17.905], [6.188, 3.608, 23.32], [3.345, 8.877, 21.301], [0.766, 3.65, 18.212], [2.616, 2.924, 17.236], [3.38, 3.614, 23.267], [4.758, 7.111, 21.791], [7.34, 5.359, 22.889], [4.74, 5.167, 17.642], [0.943, 7.115, 23.309], [8.596, 1.863, 21.308], [4.752, 0.113, 21.79], [5.774, 7.062, 17.582], [3.889, 7.8, 17.26], [1.923, 9.788, 15.028], [10.002, 0.116, 21.792], [0.471, 3.967, 15.924], [6.189, 0.214, 16.978], [3.623, 8.941, 18.932], [6.193, 7.11, 23.316], [3.441, 5.214, 19.239], [6.136, 3.639, 18.02], [7.34, 8.864, 22.886], [3.514, 1.858, 19.088], [9.625, 0.035, 19.708], [1.409, 6.748, 15.796], [2.09, 5.363, 22.886], [5.867, 8.862, 21.501], [2.089, 1.864, 22.895], [8.628, 3.614, 23.263], [2.159, 3.437, 19.621], [0.936, 0.112, 23.319], [-0.177, 8.47, 13.914], [7.863, 8.189, 17.236], [9.837, 5.239, 17.733], [7.023, 6.972, 19.394], [8.627, 0.112, 23.265], [9.622, 7.27, 19.387], [4.695, 3.563, 19.609], [8.408, 5.474, 19.222], [6.185, 0.113, 23.315], [7.299, 5.246, 17.342], [3.378, 0.116, 23.263], [0.94, 3.616, 23.321], [10.005, 7.115, 21.788], [8.687, 1.884, 19.124], [0.579, 7.11, 17.632], [10.004, 3.612, 21.795], [4.492, 0.201, 19.756], [8.595, 5.365, 21.304], [8.632, 7.116, 23.257], [3.348, 5.36, 21.304], [2.089, 8.867, 22.885], [3.345, 1.868, 21.309], [4.752, 3.609, 21.795], [1.86, 5.537, 18.09], [5.869, 5.358, 21.504], [8.895, 4.224, 16.106], [4.328, 7.035, 19.654], [5.902, 7.162, 15.553], [1.671, 8.331, 18.704], [0.683, 9.277, 11.953], [7.434, 0.338, 18.671], [3.685, 8.252, 15.113], [7.806, 7.891, 15.124], [2.714, 0.294, 18.06], [2.512, 2.778, 14.368], [0.843, 3.015, 13.175], [0.389, 6.367, 13.842], [5.126, 1.88, 17.53], [5.788, 9.041, 18.294], [9.318, 5.816, 12.421], [8.764, 2.732, 14.688], [3.094, 1.05, 15.83], [0.595, -0.179, 18.128], [1.98, 4.34, 11.954], [2.603, 4.475, 15.784], [4.796, -0.362, 15.778]]}, "run_times": ["melt and quench of 2 cells with the learned potential PET-MAD, 64 runs (162 atoms): 3,067 to 6,773 s each on 4 vCPUs (AMD EPYC, Intel Xeon).", "r²SCAN relaxation, 128 runs (162 atoms): 112 to 903 s each on 16 vCPUs (AMD EPYC, Intel Xeon).", "HSE06 single point, 4 runs (162 atoms): 463 to 796 s each on 16 vCPUs (AMD EPYC)."]}